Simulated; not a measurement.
{"formula": "YbP5O14", "space_group": "C2/c", "property": "Bader charges", "method": {"name": "r²SCAN, with Bader's analysis of the density", "program": "our DFT code", "known_error": "In our tests on over 100 crystals, our DFT code's and VASP's mean charges of an element differed by 0.01 e in the median, and by about 0.3 e at most, in perchlorates, where our DFT code's match a calculation with all the electrons."}, "notes": ["Sites are numbered by element in the order of the structure's list, and are given only where an element's atoms differ by 0.05 e or more.", "A Bader charge is not an oxidation state: in a salt it's usually smaller, and in an alloy it also counts how the atoms share the space.", "Our own script averages the atoms' charges, and gives any maximum of the density on a bond between two like atoms of a non-metal or metalloid to those atoms.", "The values leave out spin–orbit coupling.", "The remaining notes are on the crystal's structure and ground state.", "r²SCAN binds trivalent Yb too weakly, by about 0.6 eV for each Yb atom beyond its usual error, and divalent YbCl₂ by 0.4, in our tests against measurement. It also puts Yb's filled 4f levels too high, which narrows the gap of a compound of divalent Yb or closes it.", "Beside the open 4f shell of trivalent Ce, Eu or Yb, the gap in r²SCAN usually opens at the 4f levels, and was 4 to 8 times too narrow in our tests on five oxides.", "With spin–orbit coupling a gap in r²SCAN is usually too narrow, so it needn't be nearer the real one than the gap without.", "r²SCAN can choose the wrong magnetic order, or give one to a crystal that really has none."], "caution": "The crystal's structure or ground state is in some doubt; see the notes after the results.", "values": {"mean_charges_e": {"Yb": 2.38, "P": 3.88, "O": -1.56}, "charges_of_unlike_sites_e": {"O1": -1.53, "O2": -1.53, "O3": -1.54, "O4": -1.6, "O5": -1.52, "O6": -1.59, "O7": -1.52, "O8": -1.53, "O9": -1.52, "O10": -1.52, "O11": -1.59, "O12": -1.6, "O13": -1.6, "O14": -1.59}, "mean_basin_volumes_Å3": {"Yb": 11.7, "P": 2.9, "O": 16.0}}, "structure": {"cell": {"a": 12.859, "b": 12.747, "c": 12.377, "beta": 91.33}, "sites": [["Yb", "4e", 0, 0.0194, 0.25], ["Yb", "4e", 0, 0.4689, 0.25], ["P", "8f", 0.0238, 0.35, 0.5336], ["P", "8f", 0.1493, 0.1691, 0.6037], ["P", "8f", 0.1455, 0.0329, -0.0007], ["P", "8f", 0.1831, 0.364, 0.8906], ["P", "8f", 0.1752, 0.2482, 0.2601], ["O", "8f", 0.0242, 0.3998, 0.4266], ["O", "8f", 0.0594, 0.4047, 0.6335], ["O", "8f", 0.0769, 0.0642, 0.0882], ["O", "8f", 0.086, 0.2408, 0.5228], ["O", "8f", 0.0902, 0.1288, 0.6942], ["O", "8f", 0.092, 0.3022, 0.9437], ["O", "8f", 0.1115, 0.0372, 0.8855], ["O", "8f", 0.1129, 0.1546, 0.2846], ["O", "8f", 0.1266, 0.3496, 0.2322], ["O", "8f", 0.1532, 0.452, 0.8206], ["O", "8f", 0.1938, 0.0834, 0.5265], ["O", "8f", 0.2454, 0.2382, 0.6365], ["O", "8f", 0.2445, 0.2735, 0.8362], ["O", "8f", 0.2494, 0.3979, 0.9929]], "relaxed_in": "r²SCAN", "starting_structure": "a calculated one from the Materials Project"}, "ground_state": {"method": "r²SCAN", "program": "our DFT code", "energy_above_hull_meV_per_atom": 0, "magnetic_order": "ferromagnetic", "kind_of_order_is_decided_in_this_method": false}, "notes_on_the_results": {"notes": ["The remaining notes are on the crystal's structure and ground state.", "The magnetic order is undecided, since the lowest states are too close to rank with confidence.", "The ground state's band edges weren't searched for again with spin–orbit coupling, so its gap with that may be too wide."]}, "run_times": {"this_property": ["Our DFT code, r²SCAN single point with Bader charges (80 atoms, 36 k-points, spin-polarised): 18 min on 16 vCPUs (Intel Xeon)."]}}